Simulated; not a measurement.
{"formula": "LiNpRh2", "space_group": "P4/mmm", "property": "Bader charges", "method": {"name": "r²SCAN, with Bader's analysis of the density", "program": "our DFT code", "known_error": "In our tests on over 100 crystals, our DFT code's and VASP's mean charges of an element differed by 0.01 e in the median, and by about 0.3 e at most, in perchlorates, where our DFT code's match a calculation with all the electrons."}, "notes": ["A Bader charge is not an oxidation state: in a salt it's usually smaller, and in an alloy it also counts how the atoms share the space.", "Our own script averages the atoms' charges, and gives any maximum of the density on a bond between two like atoms of a non-metal or metalloid to those atoms.", "Electrons between the atoms, as in an electride, count as an atom's unless the density has a maximum there.", "The values leave out spin–orbit coupling.", "The remaining notes are on the crystal's structure and ground state.", "A partly filled 5f shell has several states in r²SCAN, and a calculation can end in one that is up to 0.1 eV per atom above the lowest, with another gap and another ranking of the magnetic orders. In our tests, r²SCAN's volumes for metals with moments on uranium, plutonium or americium ran from 6% too small to 15% too large.", "The ground state's moments on neptunium are the spins alone, without the orbital moments that spin–orbit coupling brings. The real moments on neptunium, and their order, may be quite different, and in many such metals they vanish.", "DFT can miss strong correlation in the 5f bands of neptunium, so the real states at the Fermi level may be quite different.", "r²SCAN can give a metal moments that are too large, or that the real one lacks, and can choose the wrong order."], "caution": "The crystal's structure or ground state is in some doubt; see the notes after the results.", "values": {"mean_charges_e": {"Li": 0.84, "Np": 1.15, "Rh": -1.0}, "mean_basin_volumes_Å3": {"Li": 3.1, "Np": 19.1, "Rh": 21.1}}, "structure": {"cell": {"a": 4.189, "c": 3.673}, "sites": [["Li", "1a", 0, 0, 0], ["Np", "1c", 0.5, 0.5, 0], ["Rh", "2e", 0, 0.5, 0.5]], "relaxed_in": "r²SCAN", "starting_structure": "a calculated one from the Open Quantum Materials Database"}, "ground_state": {"method": "r²SCAN", "program": "our DFT code", "energy_above_hull_meV_per_atom": 0, "magnetic_order": "antiferromagnetic"}, "notes_on_the_results": {"notes": ["The remaining notes are on the crystal's structure and ground state.", "In its magnetic order, a distortion strains the crystal by up to 0.4%, which is averaged out in the structure that is given."]}, "run_times": {"this_property": ["Our DFT code, r²SCAN single point with Bader charges (16 atoms, 864 k-points, spin-polarised): 4.7 min on 16 vCPUs (Intel Xeon)."]}}